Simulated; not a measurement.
{"series": "Ions by the loss of Me-amd from M(Me-amd)(CO)2, in the gas", "what_changes": "the central atom, M", "about": "These values are gathered from the members' own records, and the series may have further members that aren't given here. A pair of members is compared in the methods that have both. The methods disagree on it if two put it in opposite orders, each by more than any stated margin, and it's otherwise too close to tell if one is within that margin. Signs are counted likewise. A percentage is null where the mean size is within the margin. Agreement between methods doesn't show that they're right.", "quantities": [{"quantity": "the threshold at 0 K of dissociative attachment, with the electron on what is lost, in eV", "methods_and_checks": ["A threshold is the least energy that an electron has to bring for the parts at rest, with no barrier or resonance calculated, and a negative one means that the step gives out energy. Single points in PySCF, in a triple-zeta basis with diffuse functions (quadruple zeta for CCSD(T)), on ωB97X-D3(BJ) structures, with a shared spin–orbit shift and, unless the value is vertical, zero-point energy. A member may never have been made. Each ion has the lowest form that any start reached. Other isomers weren't searched for, and may lie lower. Thresholds of attachment aren't checked against measurements."], "members": [{"member": "e⁻ + Ru(Me-amd)(CO)2 → Ru(CO)2 + Me-amd⁻", "ωB97M-V": 2.32, "PBE0-D3(BJ)": 2.39, "r²SCAN-D4": 2.35, "B2GP-PLYP-D3(BJ)": 2.25}, {"member": "e⁻ + Rh(Me-amd)(CO)2 → Rh(CO)2 + Me-amd⁻", "ωB97M-V": 2.11, "PBE0-D3(BJ)": 2.17, "r²SCAN-D4": 2.25, "B2GP-PLYP-D3(BJ)": 2.37}, {"member": "e⁻ + Ir(Me-amd)(CO)2 → Ir(CO)2 + Me-amd⁻", "ωB97M-V": 2.49, "PBE0-D3(BJ)": 2.76, "r²SCAN-D4": 2.78, "B2GP-PLYP-D3(BJ)": 2.9}], "agreement": {"margin": 0.05, "all methods": {"on_each_member's_sign": {"agree": 3, "disagree": 0}, "on_each_pair's_order": {"agree": 2, "disagree": 1}}, "PBE0-D3(BJ) against ωB97M-V": {"on_each_member's_sign": {"agree": 3, "disagree": 0}, "on_each_pair's_order": {"agree": 3, "disagree": 0}, "mean_difference": 0.133, "mean_absolute_difference_as_percent_of_the_mean_size": 5.8, "mean_absolute_difference_in_changes_between_members_as_percent_of_their_mean_size": 55.3}, "r²SCAN-D4 against ωB97M-V": {"on_each_member's_sign": {"agree": 3, "disagree": 0}, "on_each_pair's_order": {"agree": 3, "disagree": 0}, "mean_difference": 0.153, "mean_absolute_difference_as_percent_of_the_mean_size": 6.6, "mean_absolute_difference_in_changes_between_members_as_percent_of_their_mean_size": 68.4}, "B2GP-PLYP-D3(BJ) against ωB97M-V": {"on_each_member's_sign": {"agree": 3, "disagree": 0}, "on_each_pair's_order": {"agree": 2, "disagree": 1}, "mean_difference": 0.2, "mean_absolute_difference_as_percent_of_the_mean_size": 10.7, "mean_absolute_difference_in_changes_between_members_as_percent_of_their_mean_size": 126.3}}}, {"quantity": "the threshold at 0 K of dissociative ionisation, in eV", "methods_and_checks": ["A threshold is the least energy that an electron has to bring for the parts at rest, with no barrier or resonance calculated, and a negative one means that the step gives out energy. Single points in PySCF, in a triple-zeta basis with diffuse functions (quadruple zeta for CCSD(T)), on ωB97X-D3(BJ) structures, with a shared spin–orbit shift and, unless the value is vertical, zero-point energy. A member may never have been made. Each ion has the lowest form that any start reached. Other isomers weren't searched for, and may lie lower. The check that follows covers only the members that are marked as within it. On 16 measured thresholds of dissociative ionisation (of halomethanes, three hydrides and three carbonyls), ωB97M-V is off by a mean of 0.25 eV (2.1%), which passes the limit of 3% that was set beforehand, as do its trends."], "members": [{"member": "e⁻ + Ru(Me-amd)(CO)2 → Ru(CO)2⁺ + Me-amd + 2 e⁻", "ωB97M-V": 11.22, "PBE0-D3(BJ)": 11.4, "r²SCAN-D4": 11.51, "B2GP-PLYP-D3(BJ)": 11.85}, {"member": "e⁻ + Rh(Me-amd)(CO)2 → Rh(CO)2⁺ + Me-amd + 2 e⁻", "note": "The methods disagree on the spin of Rh(CO)2⁺: the triplet is lower in ωB97M-V, by up to 0.08 eV. The relaxed Rh(CO)2⁺ is taken as the singlet in every method.", "ωB97M-V": 11.45, "PBE0-D3(BJ)": 11.59, "r²SCAN-D4": 11.82, "B2GP-PLYP-D3(BJ)": 12.12}, {"member": "e⁻ + Ir(Me-amd)(CO)2 → Ir(CO)2⁺ + Me-amd + 2 e⁻", "note": "The triplet of Ir(CO)2⁺ lies too close to its singlet to be sure of its spin.", "ωB97M-V": 12.66, "PBE0-D3(BJ)": 12.78, "r²SCAN-D4": 12.86, "B2GP-PLYP-D3(BJ)": 13.2}], "agreement": {"margin": 0.05, "all methods": {"on_each_member's_sign": {"agree": 3, "disagree": 0}, "on_each_pair's_order": {"agree": 3, "disagree": 0}}, "PBE0-D3(BJ) against ωB97M-V": {"on_each_member's_sign": {"agree": 3, "disagree": 0}, "on_each_pair's_order": {"agree": 3, "disagree": 0}, "mean_difference": 0.147, "mean_absolute_difference_as_percent_of_the_mean_size": 1.2, "mean_absolute_difference_in_changes_between_members_as_percent_of_their_mean_size": 4.2}, "r²SCAN-D4 against ωB97M-V": {"on_each_member's_sign": {"agree": 3, "disagree": 0}, "on_each_pair's_order": {"agree": 3, "disagree": 0}, "mean_difference": 0.287, "mean_absolute_difference_as_percent_of_the_mean_size": 2.4, "mean_absolute_difference_in_changes_between_members_as_percent_of_their_mean_size": 11.8}, "B2GP-PLYP-D3(BJ) against ωB97M-V": {"on_each_member's_sign": {"agree": 3, "disagree": 0}, "on_each_pair's_order": {"agree": 3, "disagree": 0}, "mean_difference": 0.613, "mean_absolute_difference_as_percent_of_the_mean_size": 5.2, "mean_absolute_difference_in_changes_between_members_as_percent_of_their_mean_size": 9.0}}}, {"quantity": "the threshold at 0 K of dissociative attachment, with the electron on what remains, in eV", "methods_and_checks": ["A threshold is the least energy that an electron has to bring for the parts at rest, with no barrier or resonance calculated, and a negative one means that the step gives out energy. Single points in PySCF, in a triple-zeta basis with diffuse functions (quadruple zeta for CCSD(T)), on ωB97X-D3(BJ) structures, with a shared spin–orbit shift and, unless the value is vertical, zero-point energy. A member may never have been made. Each ion has the lowest form that any start reached. Other isomers weren't searched for, and may lie lower. Thresholds of attachment aren't checked against measurements."], "members": [{"member": "e⁻ + Ru(Me-amd)(CO)2 → Ru(CO)2⁻ + Me-amd", "ωB97M-V": 2.83, "PBE0-D3(BJ)": 2.59, "r²SCAN-D4": 2.41, "B2GP-PLYP-D3(BJ)": 2.65}, {"member": "e⁻ + Rh(Me-amd)(CO)2 → Rh(CO)2⁻ + Me-amd", "ωB97M-V": 1.98, "PBE0-D3(BJ)": 1.72, "r²SCAN-D4": 1.59, "B2GP-PLYP-D3(BJ)": 1.61}, {"member": "e⁻ + Ir(Me-amd)(CO)2 → Ir(CO)2⁻ + Me-amd", "ωB97M-V": 2.55, "PBE0-D3(BJ)": 2.29, "r²SCAN-D4": 2.09, "B2GP-PLYP-D3(BJ)": 2.3}], "agreement": {"margin": 0.05, "all methods": {"on_each_member's_sign": {"agree": 3, "disagree": 0}, "on_each_pair's_order": {"agree": 3, "disagree": 0}}, "PBE0-D3(BJ) against ωB97M-V": {"on_each_member's_sign": {"agree": 3, "disagree": 0}, "on_each_pair's_order": {"agree": 3, "disagree": 0}, "mean_difference": -0.253, "mean_absolute_difference_as_percent_of_the_mean_size": 10.3, "mean_absolute_difference_in_changes_between_members_as_percent_of_their_mean_size": 2.4}, "r²SCAN-D4 against ωB97M-V": {"on_each_member's_sign": {"agree": 3, "disagree": 0}, "on_each_pair's_order": {"agree": 3, "disagree": 0}, "mean_difference": -0.423, "mean_absolute_difference_as_percent_of_the_mean_size": 17.3, "mean_absolute_difference_in_changes_between_members_as_percent_of_their_mean_size": 8.2}, "B2GP-PLYP-D3(BJ) against ωB97M-V": {"on_each_member's_sign": {"agree": 3, "disagree": 0}, "on_each_pair's_order": {"agree": 3, "disagree": 0}, "mean_difference": -0.267, "mean_absolute_difference_as_percent_of_the_mean_size": 10.9, "mean_absolute_difference_in_changes_between_members_as_percent_of_their_mean_size": 22.4}}}]}